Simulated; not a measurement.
{"formula": "AgBi2CuO2Se2", "space_group": "P-4m2", "property": "infrared spectrum", "method": {"name": "r²SCAN, from the harmonic vibrations at Γ and the Born charges", "program": "dft", "known_error": "In our tests of r²SCAN on 200 measured infrared and Raman lines of 41 crystals, half of the frequencies were within 1.6% and nine in ten within 7%, soft ones worst, but no intensity was compared with a measurement."}, "notes": ["By symmetry, the optical modes are 2A1, seen in Raman spectra alone; and 5B2 + 7E, seen in both Raman and infrared spectra.", "Only a few kinds of bond are examined in naming a mode's motion, so it may also stretch others.", "The lines are at their harmonic, transverse frequencies, and a negative one is imaginary. Stability away from Γ wasn't calculated. Intensities are areas, averaged over directions and for a mole of the formula as it's written. A relative one has the largest as 100, and is null where symmetry forbids the line. Brackets give the direction of the field that is absorbed. Only the main shares of the kinetic energy are given.", "The remaining notes are on the crystal's structure and ground state.", "r²SCAN binds monovalent Cu in oxides too weakly against divalent Cu and the metal, by about 0.1 eV for each Cu atom in our test against measurement. So it makes Cu₂O unstable against CuO and Cu, though the real one is stable.", "The ground state's two gaps alone don't show whether spin–orbit coupling has inverted the bands.", "r²SCAN puts Cu's and Ag's filled d levels too high, so such a compound's gap is typically 0.6 to 1.1 eV too narrow, and can close.", "With spin–orbit coupling a gap in r²SCAN is usually too narrow, unless the bands are inverted, so it needn't be nearer the real one than the gap without."], "caution": "Some of these results are doubtful; see the notes after them.", "values": {"infrared_active_lines": 12, "strongest_line_cm-1": null, "as_calculated_for_the_unstable_structure": {"strongest_line_cm-1": 243, "its_intensity_km_per_mol": 3630, "total_intensity_km_per_mol": 8428, "highest_polar_longitudinal_frequency_cm-1": 491, "lines": [{"frequency_cm-1": -46, "symmetry": "E (⊥ c)", "relative_intensity": 30, "raman_active": true, "kinetic_energy": "Se 64%, Ag 16%, Cu 15%"}, {"frequency_cm-1": 35, "symmetry": "E (⊥ c)", "relative_intensity": 16, "raman_active": true, "kinetic_energy": "Bi 44%, Se 22%, Ag 22%"}, {"frequency_cm-1": 42, "symmetry": "B2 (∥ c)", "relative_intensity": 5, "raman_active": true, "kinetic_energy": "Cu 59%, Ag 22%"}, {"frequency_cm-1": 60, "symmetry": "E (⊥ c)", "relative_intensity": 0, "raman_active": true, "kinetic_energy": "Bi 98%"}, {"frequency_cm-1": 79, "symmetry": "B2 (∥ c)", "relative_intensity": 2, "raman_active": true, "kinetic_energy": "Bi 39%, Cu 31%, Se 21%"}, {"frequency_cm-1": 97, "symmetry": "E (⊥ c)", "relative_intensity": 3, "raman_active": true, "kinetic_energy": "Cu 57%, Se 29%"}, {"frequency_cm-1": 140, "symmetry": "E (⊥ c)", "relative_intensity": 7, "raman_active": true, "kinetic_energy": "Se 58%, Ag 34%"}, {"frequency_cm-1": 144, "symmetry": "B2 (∥ c)", "relative_intensity": 11, "raman_active": true, "kinetic_energy": "Ag 55%, Se 40%"}, {"frequency_cm-1": 147, "symmetry": "A1", "relative_intensity": null, "raman_active": true, "kinetic_energy": "Bi 81%, Se 19%"}, {"frequency_cm-1": 171, "symmetry": "A1", "relative_intensity": null, "raman_active": true, "kinetic_energy": "Se 81%, Bi 19%"}, {"frequency_cm-1": 243, "symmetry": "E (⊥ c)", "relative_intensity": 100, "raman_active": true, "kinetic_energy": "O 92%", "motion": "stretches Bi–O"}, {"frequency_cm-1": 355, "symmetry": "B2 (∥ c)", "relative_intensity": 0, "raman_active": true, "kinetic_energy": "O 100%", "motion": "stretches Bi–O"}, {"frequency_cm-1": 409, "symmetry": "E (⊥ c)", "relative_intensity": 0, "raman_active": true, "kinetic_energy": "O 100%", "motion": "stretches Bi–O"}, {"frequency_cm-1": 412, "symmetry": "B2 (∥ c)", "relative_intensity": 56, "raman_active": true, "kinetic_energy": "O 92%", "motion": "stretches Bi–O"}]}}, "structure": {"cell": {"a": 3.949, "c": 9.36}, "sites": [["Ag", "1a", 0, 0, 0], ["Bi", "2g", 0, 0.5, 0.367], ["Cu", "1b", 0.5, 0.5, 0], ["O", "1c", 0.5, 0.5, 0.5], ["O", "1d", 0, 0, 0.5], ["Se", "2g", 0, 0.5, 0.8104]], "relaxed_in": "r²SCAN", "starting_structure": "a calculated one from the Open Quantum Materials Database"}, "ground_state": {"method": "r²SCAN", "program": "dft", "energy_above_hull_meV_per_atom": 27, "magnetic_order": "none"}, "notes_on_the_results": {"notes": ["No line or strength counts as a value, since the structure is unstable.", "The Born charges, as means over directions and each element's atoms, are 1.22 for Ag, 6.16 for Bi, 1.38 for Cu, −4.20 for O and −3.26 for Se.", "An imaginary frequency means that in r²SCAN the crystal would distort along that vibration. Moving the atoms along the vibration at 46i cm⁻¹ would lower the space group to Pm or C2, or further, depending on how its components are combined.", "Spin–orbit coupling may invert the bands, and these values, which leave it out, could then be far off."]}, "run_times": {"this_property": ["r²SCAN DFPT Γ-point phonons, permittivity and Born charges with their ground state (8 atoms, 144 k-points, 486-point k-mesh for the density and further k-points of its own for the field's response): 6.6 min on 16 vCPUs (Intel Xeon)."]}}